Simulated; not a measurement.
{"material": "amorphous Ge₃₅Sb₃₂Te₃₃", "family": "selector and phase-change alloys", "design": {"base": "Ge", "second": "Te", "second_percent": 33, "third": "Sb", "third_percent": 32, "fourth": null, "fourth_percent": 0}, "nominal_atomic_percent": {"Ge": 35.0, "Sb": 32.0, "Te": 33.0}, "method": "A learned potential (a NEP) cooled 6 melts of about 100 atoms (starting temperature 1200 K) at 0.7 K/ps, under 0.3 GPa, and another, PET-MAD, annealed them. r²SCAN+rVV10 then relaxed each glass's atoms and volume at 0 K. The melts were cooled under a load, which was chosen to bring six trial glasses near their measured densities. So fast a quench leaves more disorder than a real glass has, and the composition may really crystallise or unmix. The cells were relaxed in r²SCAN+rVV10 at one k-point, without spin, first by VASP and then more tightly by our DFT code, which moved a cell's atoms by up to 0.08 Å. The density, the neighbours, the spectrum and HSE06's levels are our DFT code's, of the cells as it left them. The moduli, the formation energy and any dielectric constant are VASP's, of the cells as VASP had left them. A cell counts as relaxed if no force is over 0.15 eV/Å. A learned potential proposes how the ions follow a strain or a field, and directions in which it slides are pinned. That can leave one cell's modulus a fifth too high. The moduli are Voigt's averages, an upper bound. Neighbours are counted within 0.4 Å of the sum of their covalent radii but not across four-membered rings, and their means are over the atoms. The mean bond length averages each kind of bond's median. The formation energy is from the elements' crystals and molecules, whose runs had their own cutoff and k-meshes, with no correction. The electrons' responses are plain r²SCAN's. The spectrum is our DFT code's, of independent electrons on a 2×2×2 mesh, with the empty bands raised by HSE06's shift. Tauc's line is fitted where α is 100,000 to 400,000 per cm. The index is at 1550 nm, from that spectrum alone. The index leaves out the defects' absorption, below the Tauc gap or under 0.25 eV in r²SCAN. A nearly gapless cell's index can be a fifth from the others'. The gap between a cell's HSE06 levels is left out where its gap at Γ in r²SCAN+rVV10 is under 0.25 eV, as such a cell may have a lower state with spin. In plain r²SCAN the mean gap of the cells whose HSE06 gaps are given is 0.35 eV at Γ, but 0.10 eV on the spectrum's mesh, so a gap at Γ can overstate a cell's band gap.", "check_against_measurements": {"summary": "Against measurements on chalcogenide films and glasses, this method's mean error, and its root-mean-square error in a change, were: density 3% low and 4% (32 cases, and 1 with no value); Young's modulus 14% low and 20% (32 cases); index 7% high and 11% (18 cases); dielectric constant κ 4% high and 24% (8 cases, and 2 with no value); Tauc gap 22% low and 29% (27 cases). Over amorphous materials of all sorts, they were 1% high and 2% for 50 bond lengths, and 1% high and 13% for 53 coordination numbers. Between like materials the Tauc gap did no better than predicting no change. There were too few cases to judge dielectric constant κ. No formation energy or thermal conductivity was compared. The check didn't have our DFT code's relaxation, spectra and levels, so the errors with those are untested.", "properties": {"density": {"bar": "met", "least_change_taken_as_resolved": "10%"}, "Young's modulus": {"bar": "missed, with an error in a change of 20%, against a bar of 13% and 44% for predicting no change", "least_change_taken_as_resolved": "22%"}, "refractive index": {"bar": "missed, with an error in a change of 11%, against a bar of 3.5% and 22% for predicting no change", "least_change_taken_as_resolved": "13%"}, "mean bond length": {"bar": "missed, with an error in a change of 2.7% among films, against a bar of 2% and 22% for predicting no change", "least_change_taken_as_resolved": "4%"}, "mean coordination number": {"bar": "missed, with an error in a change of 13% (15% among films), against a bar of 10% and 69% for predicting no change", "least_change_taken_as_resolved": "17%"}}, "failed": {"Tauc gap, between like materials": "an error in a change of 29%, against a bar of 9% and 24% for predicting no change"}}, "density_g_per_cm3": {"mean": 5.75, "standard_error": 0.026, "cells": 6}, "youngs_modulus_gpa": null, "refractive_index": {"mean": 5.311, "standard_error": 0.062, "cells": 6}, "tauc_gap_ev": {"mean": 0.235, "standard_error": 0.062, "cells": 6}, "mean_coordination": {"mean": 3.133, "standard_error": 0.014, "cells": 6}, "mean_bond_length_angstrom": {"mean": 2.728, "standard_error": 0.002, "cells": 6}, "formation_energy_ev_per_atom": {"mean": 0.092, "standard_error": 0.003, "cells": 6}, "reuss_lower_bound_on_youngs_modulus_gpa": null, "neighbours": {"Ge": {"Ge": {"number": 1.419, "median_distance_angstrom": 2.485}, "Sb": {"number": 1.038, "median_distance_angstrom": 2.701}, "Te": {"number": 1.333, "median_distance_angstrom": 2.696}}, "Sb": {"Ge": {"number": 1.135, "median_distance_angstrom": 2.701}, "Sb": {"number": 1.146, "median_distance_angstrom": 2.913}, "Te": {"number": 0.938, "median_distance_angstrom": 2.889}}, "Te": {"Ge": {"number": 1.414, "median_distance_angstrom": 2.696}, "Sb": {"number": 0.909, "median_distance_angstrom": 2.889}, "Te": {"number": 0.03, "median_distance_angstrom": 3.071}}}, "spectrum": {"note": "Near and below the gap it includes the defect states that so fast a quench leaves. There one cell's transition can dominate, and so coarse a mesh can exaggerate it.", "photon_energy_ev": [0.2, 0.7, 1.2, 1.7, 2.2, 2.7, 3.2], "epsilon_2": [0.0, 15.543, 17.038, 19.871, 20.905, 20.782, 19.08]}, "each_cells_hse06_gap_between_levels_at_gamma_ev": [0.668, null, 0.539, 0.514, 0.382, 0.405], "hse06_shift_of_the_spectrum_ev": 0.209, "each_cells_refractive_index": [5.044, 5.49, 5.36, 5.436, 5.31, 5.275], "notes_on_the_results": {"why_null": "Values of youngs_modulus_gpa and reuss_lower_bound_on_youngs_modulus_gpa that aren't known to be sound are left out.", "remarks": ["Cell 1 gave no response to a field. As VASP had left it, its ε∞ was very uneven or far too large, as a level in the gap can make it, and is left out.", "Cell 2 gave no response to a field. As VASP had left it, its gap in r²SCAN is under 0.25 eV, which is too narrow for a finite field.", "Cell 3 gave no response to a field. As VASP had left it, its gap in r²SCAN is under 0.25 eV, which is too narrow for a finite field.", "Cell 4 gave no response to a field. As VASP had left it, its ε∞ was very uneven or far too large, as a level in the gap can make it, and is left out.", "HSE06's highest filled and lowest empty levels at Γ may be a defect's.", "HSE06's shift is how much further apart it puts the six levels on each side of the gap, on average, than r²SCAN does.", "Tauc's line is fitted to the cells' mean r²SCAN spectrum of independent electrons, raised by HSE06's shift, where α is 100,000 to 400,000 cm⁻¹.", "The cells that have a spectrum have a mean density of 5.750 g/cm³.", "These cells' mean spectrum absorbs at the index's wavelength (α is about 100,000 cm⁻¹), so that figure is the real part."]}, "run_times": ["melt and quench on a learned NEP in LAMMPS, and an anneal on PET-MAD-S 1.6, 6 runs (100 atoms): 1,016 to 1,062 s each on 4 vCPUs (AMD EPYC).", "r²SCAN+rVV10 relaxation in our DFT code, 6 runs (100 atoms): 52 to 202 s each on 8 vCPUs (AMD EPYC, Intel Xeon).", "r²SCAN optical spectrum and HSE06 levels in our DFT code, 6 runs (100 atoms): 115 to 581 s each on 16 vCPUs (AMD EPYC, Intel Xeon)."]}